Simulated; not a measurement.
{"formula": "La3V2N6", "space_group": "I4/mmm", "property": "dilute substitutional solute", "of": {"solute": "Ir"}, "method": {"name": "r²SCAN supercell, relaxed in a fixed cell and corrected for its strain", "program": "dft", "known_error": "In pure non-magnetic metals, plain r²SCAN missed 22 measured heats of solution by 0.13 eV on average and up to 0.5, 32 changes of volume by 0.6 Å³ and up to 3.8, with transition metals' the worst, and 18 bindings with a vacancy by 0.07 eV and up to 0.2, and all three heats at saturation were 0.3 to 0.7 eV too high; no compound was checked."}, "notes": ["One atom of Ir took the place of one of V or N or La in a supercell of 99 atoms that repeats every 11.7 Å, and the atoms were relaxed in the fixed cell. Each of five unlike sites was calculated.", "An element's sites are numbered in the order in which the structure lists them."], "values": {"replaces": "V", "heat_of_solution_from_its_element_eV": 0.81, "chemical_potential_of_the_replaced_atom_for_that_heat_from_its_element_eV": -2.29, "heat_of_solution_at_saturation_eV": 0.96, "change_of_volume_Å3_per_solute_atom": 1.2}, "structure": {"cell": {"a": 3.898, "c": 20.021}, "sites": [["La", "2a", 0, 0, 0], ["La", "4e", 0, 0, 0.1774], ["V", "4e", 0, 0, 0.3964], ["N", "4e", 0, 0, 0.3071], ["N", "8g", 0, 0.5, 0.0872]], "relaxed_in": "r²SCAN", "starting_structure": "a measured one from the Crystallography Open Database"}, "ground_state": {"method": "r²SCAN", "program": "dft", "energy_above_hull_meV_per_atom": 0, "magnetic_order": "none"}, "notes_on_the_results": {"notes": ["Its heat of solution on V is 0.81 eV, counted from fcc Ir (space group Fm-3m). That is for the growth of the host that favours the solute most, with a chemical potential, counted from the element at 0 K, of −2.29 eV for V, in equilibrium with N₂ gas at 1000 K and 1 bar and solid LaN from our own calculations. The heat would be 2.15 eV on N1, 3.04 eV on N2, 4.10 eV on La2 and 5.70 eV on La1, in the growth that favours each. So those differences needn't be site preferences. The Ir prefers the site of V to that of N1 by 2.25 eV where the host is grown poorest in V, the site of N1 to that of V by 0.17 eV where it is poorest in N, and the site of V to that of N1 by 1.63 eV where it is poorest in La. At saturation the heat on V is 0.96 eV, with chemical potentials, counted from the elements at 0 K, of −0.16 eV for Ir and −2.29 eV for V, in equilibrium with N₂ gas at 1000 K and 1 bar, solid LaIr₂ from the Materials Project and solid LaN from our own calculations. That heat depends on how stable solid LaN really is, for which only a predicted structure was used. The higher the heat at saturation, the less dissolves.", "With the Ir on V, relaxing moves the nearest atoms: 5 N by 0.09 to 0.21 Å outwards. The Ir ends 0.39 Å off the site, and as nearest neighbours has 5 N at 2.04 to 2.39 Å. By the cell's stress and the host's bulk modulus, each atom of Ir would swell the crystal by 1.2 Å³, or 9% of a mean atom's volume. The Ir has next to no moment.", "On N1 the Ir would change the volume by +11.3 Å³, and has 1 V at 2.36 Å and 1 La at 2.51 Å. On N2 it would change the volume by +14.1 Å³, ends 1.19 Å off the site, and has 1 N at 2.17 Å, 2 La at 2.49 Å and 2 V at 2.55 Å. On La2 it would change the volume by +1.2 Å³, ends 1.33 Å off the site, and has 2 N at 1.92 to 2.03 Å. On La1 it would change the volume by −0.5 Å³, ends 0.75 Å off the site, and has 4 N at 2.04 Å.", "No site between the atoms was calculated. Each cell was relaxed again after the Ir had been pushed 0.3 Å off its place, so that no symmetry could hold it. That lowered the cell's energy by 0.88 eV for the lone Ir on La2 and 1.33 eV for the lone Ir on La1, and the results above are for those forms. A lower form may still have been missed. Zero-point motion and the entropy of vibrations are left out."]}, "run_times": {"this_property": ["Choice of a supercell: 3 s on 16 vCPUs (AMD EPYC).", "r²SCAN single point, 3 runs (11 atoms, 1,125 k-points): 18 to 25 s each on 4 vCPUs (AMD EPYC), summing to 64 s.", "r²SCAN single point, 14 runs (99 atoms): from 53 s (16 k-points, spin-polarised) to 9.0 min (5×5×5 k-mesh) on 16 vCPUs, summing to 49 min.", "r²SCAN relaxation in a fixed cell, 18 runs (99 atoms, 16 k-points): from 37 s (5 steps) to 6.9 min (spin-polarised, 9 steps) on 16 vCPUs, summing to 36 min.", "Together these used 23 vCPU-hours.", "Its runs, timed or not, include those on the perfect crystal, but not any shared ones behind its elements' energies and its competing phases."]}}